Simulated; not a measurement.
{"formula": "YBiMg2O6", "space_group": "R3", "property": "electronic permittivity and Born charges", "method": {"name": "HSE06 perturbation theory, with the ions held, on the structure from r²SCAN", "program": "dft", "known_error": "In our tests of HSE06 on 19 crystals without moments, the electronic permittivity was typically 2% from the measured one, and at worst 35% too low."}, "notes": ["The indices and the reflectance, at normal incidence, hold well below the gap and above the vibrations, and the polarisability is by Clausius and Mossotti's relation. A single permittivity is a mean over directions, and the single index and the reflectance follow from the mean electronic permittivity. The principal indices are listed lowest first, and the birefringence is their spread.", "Tensors have x along a and y in the plane of a and b, and a Born tensor is that of the atom at its site's listed position, with a row for each direction of the field. An element's sites are numbered in the structure's order.", "The structure's stability wasn't tested in HSE06.", "The values leave out spin–orbit coupling.", "The remaining notes are on the crystal's structure and ground state.", "The gap in r²SCAN is typically 20 to 30% too narrow, by our tests."], "structure": {"cell": {"a": 5.406, "c": 14.452}, "sites": [["Y", "3a", 0, 0, 0], ["Bi", "3a", 0, 0, 0.4885], ["Mg", "3a", 0, 0, 0.2814], ["Mg", "3a", 0, 0, 0.7844], ["O", "9b", 0.0056, 0.3105, 0.884], ["O", "9b", 0.028, 0.635, 0.0545]], "relaxed_in": "r²SCAN", "starting_structure": "a calculated one from the Alexandria database"}, "values": {"electronic_permittivity": 3.94, "refractive_index": 1.98, "principal_refractive_indices": [1.952, 2.0, 2.0], "birefringence": 0.049, "reflectance_below_the_gap": 0.109, "electronic_polarisability_Å3_per_formula_unit": 14.4, "electronic_permittivity_tensor": [[4.0, 0, 0], [0, 4.0, 0], [0, 0, 3.81]], "born_charges_e": [{"site": "Y", "mean": 4.06, "tensor": [[4.1, -0.71, 0], [0.71, 4.1, 0], [0, 0, 3.99]]}, {"site": "Bi", "mean": 4.59, "tensor": [[4.61, 0.39, 0], [-0.39, 4.61, 0], [0, 0, 4.55]]}, {"site": "Mg1", "mean": 2.15, "tensor": [[2.03, 0.36, 0], [-0.36, 2.03, 0], [0, 0, 2.38]]}, {"site": "Mg2", "mean": 2.01, "tensor": [[2.23, -0.17, 0], [0.17, 2.23, 0], [0, 0, 1.58]]}, {"site": "O1", "mean": -2.14, "tensor": [[-2.24, 0.22, -0.6], [0.14, -2.05, 0.1], [-0.62, 0.08, -2.11]]}, {"site": "O2", "mean": -2.14, "tensor": [[-2.38, 0.27, -0.46], [0.27, -1.97, 0.34], [-0.45, 0.5, -2.05]]}]}, "ground_state": {"method": "r²SCAN", "program": "dft", "energy_above_hull_meV_per_atom": 25, "magnetic_order": "none"}, "run_times": {"this_property": ["HSE06 single point (10 atoms, 50 k-points): 14 s on 16 vCPUs (AMD EPYC).", "HSE06 DFPT permittivity and Born charges with their ground state (10 atoms, 50 k-points, further k-points of its own for the field's response): 47 s on 16 vCPUs (AMD EPYC).", "Together these used 16 vCPU-minutes."]}}